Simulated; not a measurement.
{"material": "amorphous SiO₂/largely crystalline HfO₂ with an oxide layer of 75% V and 25% Zr", "family": "dipole layers between amorphous silica and largely crystalline hafnia", "design": {"dopant": "Zr", "codopant": "V", "share": 75}, "added_cations_1e14_per_cm2": {"V": 5.44, "Zr": 1.81}, "method": "Learned potentials made this structure. NEP89 quenched the two films, and PET-MAD relaxed them, and then, with every mass set to 25 u, melted the middle of the stack at 5000 K, held it at 3200 K for 4.5 ps, cooled it to 1400 K in 9 ps and then to 100 K, and relaxed it. r²SCAN at 500 eV (PAW, Γ point, dipole correction) then relaxed it for up to 12 steps, towards 0.12 eV/Å. Atoms tagged 0 stayed where the potentials put them, and those tagged 2 moved as one body. The undoped stacks' and crystalline oxides' values were calculated beforehand in the DFT code, with the same PAW files. A threshold shift is the vacuum step of a blank, which is the same stack with a layer of HfO₂, less this stack's.", "check_against_measurements": "This method missed its check: for six elements, differences between mean shifts were 0.32 V off, where 0.25 was allowed and predicting no change gives 0.44. That supports a large change's direction, and not its size. The other quantities are unchecked. No measured shift was compared for V. No measured shift was compared for Zr.", "limits": "There is no silicon channel, gate metal or fixed charge, and the layer was put at the interface by hand. The potentials have no explicit long-range electrostatics. PET-MAD's energies favour large dipoles more than r²SCAN's do, so it probably exaggerates differences between layers. The slab's free faces can set its gap. The melt's height is fixed by an assumed volume for each oxide, which the added thickness mostly repeats.", "note": "This is one small glass. Its step scatters from glass to glass by 0.6 to 1.2 V, depending on the layer, so only the mean of many is a prediction. A state's shares are as the DFT code divides it among the atoms, and another division would give other shares.", "zero_of_the_shifts": "The blank only adds HfO₂ to HfO₂, which should shift nothing, yet its vacuum step lies 0.26 ± 0.05 V from that of the stack with no layer, for an unknown cause. So the zero of these shifts is unsure by about that much, and those from the blank were mostly more negative than the measured ones. This layer's mean shift is negative from the blank and positive from the stack with no layer, so the calculation doesn't show which way it moves a threshold.", "threshold_shift_of_all_cells_V": {"mean": -0.141, "standard_error": 0.065, "cells": 125, "mean_from_the_stack_with_no_layer": 0.126}, "r2SCAN": {"vacuum_step_hafnia_less_silica_eV": -1.938, "slab_gap_eV": 2.437, "highest_filled_state_shares": {"Si": 0.02, "O": 0.95, "Hf": 0.01, "V": 0.02, "Zr": 0.0}, "lowest_empty_state_shares": {"Si": 0.01, "O": 0.26, "Hf": 0.01, "V": 0.71, "Zr": 0.0}, "threshold_shift_V": -0.083, "largest_force_left_eV_per_angstrom": 0.663, "dopants": {"V": {"effective_coordination_number": 3.83, "oxygen_bond_angstrom": 1.727, "share_of_its_oxygens_on_Si": 0.12, "share_of_its_oxygens_on_Hf": 0.54}, "Zr": {"effective_coordination_number": 5.18, "oxygen_bond_angstrom": 2.06, "share_of_its_oxygens_on_Si": 0.27, "share_of_its_oxygens_on_Hf": 0.36}}, "Si_O_Si_bridges": 44, "oxygens_on_one_Si": 8, "O_O_bonds": 0}, "structure_from_the_learned_potentials": {"cell_angstrom": [10.5, 10.5, 30.0], "elements": "Si O O Si O O Si O O O O O O O O O O O Si Si O Si O O O O Si Si O O Si O O Si Si O Si O Si Si O O O O Si Si O O O O O O O Si Si O O O Si Si Si O O Si O O O Si O O O Si O Hf Hf O Hf O O O Hf O O Hf O O O O O O Hf Hf Hf O O O O Hf O Hf Hf O O Hf Hf O O Hf O Hf Hf O Hf O Hf O Hf O O O O O Hf O O Hf O O O Hf O O O O O O O O O O O Hf O Hf V O Zr O O O V O O O V O V O O O O O O V O Zr O O O O V", "tags": "110110010111001001101111011001000100010100000111100100100011011010001010111222122112212221121211222211121221122221121111221122121121211221221112111111111111111111111111111", "positions_angstrom": [[3.976, 9.799, 11.664], [3.43, 6.656, 9.993], [6.627, 9.704, 5.57], [9.215, 1.849, 12.11], [8.038, 6.08, 12.462], [6.718, 4.893, 7.764], [4.509, 2.993, 8.477], [5.892, 2.908, 9.309], [7.6, 8.615, 7.862], [10.494, 0.838, 12.443], [5.566, 6.139, 11.471], [6.651, 9.649, 10.186], [5.556, 5.339, 5.427], [1.045, 4.351, 6.087], [3.921, 9.82, 10.042], [8.348, 3.036, 8.427], [1.243, 9.675, 5.701], [7.488, 4.647, 10.373], [3.51, 5.007, 13.912], [0.204, 8.68, 6.477], [4.021, 8.219, 12.057], [6.822, 10.305, 11.67], [2.698, 0.053, 12.339], [5.044, 5.187, 14.303], [4.457, 6.346, 7.546], [7.892, 1.009, 11.62], [4.045, 6.688, 11.497], [7.862, 9.688, 6.647], [9.864, 2.401, 6.39], [3.139, 3.444, 14.176], [4.021, 10.445, 8.586], [7.293, 3.114, 5.979], [2.915, 6.08, 5.454], [0.371, 2.22, 9.695], [3.371, 5.82, 8.609], [4.822, 3.277, 6.897], [7.117, 3.914, 9.008], [10.284, 0.852, 9.005], [1.555, 5.878, 6.343], [7.132, 6.03, 11.127], [3.652, 4.265, 9.026], [3.831, 10.454, 5.466], [1.917, 5.953, 7.924], [3.85, 1.557, 8.676], [6.113, 4.17, 6.425], [1.34, 0.477, 11.581], [7.494, 7.155, 10.042], [7.284, 9.196, 12.764], [4.645, 6.849, 16.332], [1.891, 1.73, 6.319], [5.171, 9.845, 7.605], [1.639, 1.77, 10.621], [8.015, 0.734, 7.135], [0.844, 2.901, 6.824], [8.181, 5.932, 14.058], [9.223, 9.119, 5.969], [2.683, 10.059, 7.751], [0.941, 3.118, 8.437], [10.468, 9.783, 9.399], [7.696, 8.635, 9.48], [2.395, 0.167, 6.264], [3.194, 5.692, 12.473], [5.288, 0.159, 12.106], [8.362, 2.306, 6.956], [1.039, 9.7, 10.6], [4.749, 7.971, 5.547], [0.517, 7.113, 6.086], [4.431, 6.442, 5.932], [9.122, 9.159, 9.999], [0.293, 8.938, 8.084], [9.768, 2.731, 10.811], [5.069, 9.499, 6.006], [8.018, 9.42, 18.792], [6.842, 2.105, 20.469], [6.634, 9.223, 20.454], [3.763, 9.154, 22.754], [4.881, 7.406, 23.043], [6.246, 0.403, 24.515], [4.827, 5.723, 19.076], [3.762, 5.66, 22.754], [4.878, 0.405, 23.04], [7.979, 2.826, 16.474], [8.485, 1.91, 18.97], [7.544, 9.148, 24.144], [3.763, 2.157, 22.752], [3.684, 9.677, 14.798], [9.014, 5.652, 22.755], [6.29, 2.149, 22.557], [8.688, 0.399, 24.565], [7.407, 5.364, 17.602], [9.159, 7.579, 18.96], [2.296, 9.153, 24.147], [0.872, 5.582, 20.39], [3.439, 3.907, 24.567], [7.544, 7.277, 20.149], [9.291, 0.302, 16.992], [8.688, 3.897, 24.564], [4.878, 3.908, 23.04], [8.693, 7.401, 24.571], [7.541, 2.148, 24.141], [4.233, 0.471, 19.129], [9.569, 8.917, 14.719], [2.871, 9.585, 19.729], [2.293, 2.155, 24.142], [8.655, 3.962, 18.151], [0.997, 3.905, 24.516], [9.015, 9.148, 22.754], [1.131, 9.082, 20.486], [5.302, 9.173, 18.917], [10.132, 7.4, 23.046], [10.128, 3.9, 23.041], [1.044, 9.144, 22.563], [7.543, 5.65, 24.144], [0.284, 0.438, 20.935], [3.843, 7.62, 19.187], [3.445, 7.407, 24.573], [1.173, 2.243, 20.444], [9.896, 5.63, 18.98], [10.42, 3.803, 20.936], [5.085, 7.482, 20.917], [6.292, 9.147, 22.559], [6.251, 7.401, 24.517], [4.06, 3.766, 19.014], [2.254, 4.242, 19.924], [6.247, 3.904, 24.515], [2.293, 5.656, 24.146], [3.054, 1.904, 19.89], [1.04, 2.149, 22.559], [5.217, 0.38, 20.904], [6.09, 5.439, 16.0], [6.291, 5.65, 22.558], [2.215, 7.204, 20.298], [1.041, 5.649, 22.561], [7.584, 4.062, 20.023], [5.492, 2.163, 18.96], [3.439, 0.406, 24.565], [9.012, 2.148, 22.751], [7.719, 0.363, 20.859], [1.002, 7.4, 24.522], [0.997, 0.405, 24.516], [4.151, 0.761, 16.978], [6.313, 5.63, 20.44], [5.117, 3.906, 20.903], [10.129, 0.399, 23.041], [2.901, 6.888, 16.387], [7.567, 4.607, 14.738], [3.986, 2.598, 15.759], [6.024, 9.328, 16.023], [10.448, 9.213, 18.892], [9.327, 7.462, 16.954], [4.349, 9.625, 16.232], [10.425, 3.686, 17.091], [3.3, 8.602, 17.3], [5.825, 2.424, 14.868], [1.121, 2.47, 17.153], [7.284, 7.067, 14.872], [10.194, 7.567, 15.502], [0.59, 1.504, 18.577], [10.255, 7.46, 20.852], [2.709, 3.135, 17.492], [1.329, 7.81, 15.811], [2.554, 6.217, 17.857], [9.756, 6.189, 14.48], [9.21, 0.272, 18.549], [7.762, 0.735, 14.818], [7.544, 9.207, 14.682], [4.898, 3.994, 16.933], [2.614, 5.769, 15.082], [1.521, 1.708, 15.776], [8.725, 2.689, 13.406], [7.574, 2.428, 14.881]]}, "structure_after_r2SCAN": {"cell_angstrom": [10.5, 10.5, 30.0], "elements": "Si O O Si O O Si O O O O O O O O O O O Si Si O Si O O O O Si Si O O Si O O Si Si O Si O Si Si O O O O Si Si O O O O O O O Si Si O O O Si Si Si O O Si O O O Si O O O Si O Hf Hf O Hf O O O Hf O O Hf O O O O O O Hf Hf Hf O O O O Hf O Hf Hf O O Hf Hf O O Hf O Hf Hf O Hf O Hf O Hf O O O O O Hf O O Hf O O O Hf O O O O O O O O O O O Hf O Hf V O Zr O O O V O O O V O V O O O O O O V O Zr O O O O V", "tags": "110110010111001001101111011001000100010100000111100100100011011010001010111222122112212221121211222211121221122221121111221122121121211221221112111111111111111111111111111", "positions_angstrom": [[4.076, 9.836, 11.672], [3.482, 6.668, 9.988], [6.627, 9.704, 5.57], [9.328, 1.857, 12.017], [8.206, 6.068, 12.405], [6.718, 4.893, 7.764], [4.509, 2.993, 8.477], [5.887, 2.923, 9.32], [7.6, 8.615, 7.862], [10.558, 0.808, 12.375], [5.759, 6.333, 11.329], [6.708, 9.589, 10.213], [5.556, 5.339, 5.427], [1.045, 4.351, 6.087], [3.983, 9.86, 10.056], [8.348, 3.036, 8.427], [1.243, 9.675, 5.701], [7.535, 4.625, 10.369], [4.11, 5.022, 13.824], [0.204, 8.68, 6.477], [4.113, 8.26, 12.036], [6.931, 10.325, 11.649], [2.781, 0.063, 12.348], [5.602, 5.451, 14.232], [4.457, 6.346, 7.546], [7.947, 1.086, 11.59], [4.212, 6.762, 11.43], [7.862, 9.688, 6.647], [9.864, 2.401, 6.39], [3.922, 3.42, 13.884], [4.021, 10.445, 8.586], [7.293, 3.114, 5.979], [2.915, 6.08, 5.454], [0.467, 2.207, 9.679], [3.371, 5.82, 8.609], [4.822, 3.277, 6.897], [7.117, 3.914, 9.008], [10.388, 0.855, 8.982], [1.555, 5.878, 6.343], [7.314, 6.06, 11.064], [3.652, 4.265, 9.026], [3.831, 10.454, 5.466], [1.917, 5.953, 7.924], [3.85, 1.557, 8.676], [6.113, 4.17, 6.425], [1.435, 0.456, 11.554], [7.801, 7.132, 9.982], [7.525, 9.252, 12.717], [5.093, 6.878, 16.488], [1.891, 1.73, 6.319], [5.171, 9.845, 7.605], [1.729, 1.754, 10.608], [8.015, 0.734, 7.135], [0.844, 2.901, 6.824], [8.586, 5.96, 13.959], [9.223, 9.119, 5.969], [2.683, 10.059, 7.751], [0.941, 3.118, 8.437], [10.543, 9.796, 9.392], [7.792, 8.645, 9.468], [2.395, 0.167, 6.264], [3.534, 5.736, 12.493], [5.407, 0.164, 12.121], [8.362, 2.306, 6.956], [1.135, 9.682, 10.574], [4.749, 7.971, 5.547], [0.517, 7.113, 6.086], [4.431, 6.442, 5.932], [9.164, 9.282, 10.003], [0.293, 8.938, 8.084], [9.865, 2.751, 10.755], [5.069, 9.499, 6.006], [8.711, 9.104, 18.393], [7.69, 2.051, 20.083], [7.394, 9.038, 20.016], [4.678, 9.084, 22.361], [5.796, 7.335, 22.65], [7.161, 0.332, 24.122], [5.412, 5.631, 18.757], [4.677, 5.589, 22.362], [5.794, 0.334, 22.647], [8.438, 2.878, 16.442], [9.454, 2.012, 18.852], [8.459, 9.078, 23.751], [4.678, 2.086, 22.36], [4.212, 9.557, 14.581], [9.929, 5.581, 22.362], [7.205, 2.078, 22.164], [9.604, 0.328, 24.173], [7.912, 5.433, 17.79], [9.932, 7.46, 18.681], [3.211, 9.082, 23.755], [1.743, 5.54, 19.962], [4.354, 3.836, 24.174], [8.415, 7.174, 19.99], [9.772, 0.335, 16.965], [9.603, 3.827, 24.172], [5.793, 3.837, 22.648], [9.608, 7.33, 24.179], [8.456, 2.077, 23.748], [5.051, 0.407, 18.824], [10.112, 8.929, 14.542], [3.707, 9.572, 19.515], [3.208, 2.084, 23.75], [9.385, 3.921, 17.952], [1.912, 3.835, 24.124], [9.93, 9.078, 22.361], [1.949, 9.03, 20.117], [6.023, 9.071, 18.505], [11.048, 7.33, 22.653], [11.044, 3.829, 22.648], [1.959, 9.073, 22.171], [8.459, 5.579, 23.751], [1.047, 0.38, 20.546], [4.607, 7.554, 18.814], [4.36, 7.337, 24.181], [1.977, 2.206, 20.069], [10.66, 5.512, 18.649], [11.277, 3.766, 20.56], [5.934, 7.421, 20.493], [7.207, 9.076, 22.167], [7.166, 7.33, 24.124], [4.837, 3.64, 18.719], [3.084, 4.137, 19.649], [7.162, 3.833, 24.122], [3.208, 5.585, 23.754], [3.879, 1.84, 19.558], [1.955, 2.078, 22.166], [6.143, 0.301, 20.534], [6.587, 5.484, 16.003], [7.206, 5.58, 22.166], [3.066, 7.184, 20.049], [1.956, 5.578, 22.168], [8.442, 3.978, 19.848], [6.337, 2.066, 18.591], [4.354, 0.336, 24.172], [9.928, 2.077, 22.358], [8.631, 0.207, 20.147], [1.917, 7.329, 24.129], [1.913, 0.334, 24.123], [4.738, 0.657, 16.734], [7.139, 5.557, 19.892], [5.986, 3.82, 20.498], [11.044, 0.329, 22.649], [3.282, 6.835, 16.267], [8.074, 4.676, 14.789], [4.495, 2.464, 15.502], [6.546, 9.314, 15.849], [11.151, 9.158, 18.583], [10.132, 7.262, 16.658], [4.843, 9.495, 16.026], [11.061, 3.531, 16.738], [3.668, 8.624, 17.106], [6.372, 2.315, 14.656], [1.812, 2.388, 16.806], [7.846, 7.132, 14.858], [10.79, 7.52, 15.138], [1.494, 1.408, 18.205], [11.116, 7.372, 20.469], [3.319, 3.158, 17.198], [1.978, 7.746, 15.309], [2.778, 6.234, 17.72], [10.217, 6.193, 14.119], [9.847, 0.128, 18.525], [8.431, 0.751, 14.768], [8.058, 9.247, 14.566], [5.531, 3.891, 16.673], [3.206, 5.515, 15.149], [2.398, 1.655, 15.428], [8.984, 2.798, 13.296], [8.063, 2.408, 14.824]]}, "run_times": ["melt and quench of 2 cells with the learned potential PET-MAD, 64 runs (171 atoms): 2,370 to 6,006 s each on 4 vCPUs (AMD EPYC, Intel Xeon).", "r²SCAN relaxation, 128 runs (171 atoms): 114 to 1,258 s each on 16 vCPUs (AMD EPYC, Intel Xeon).", "HSE06 single point, 3 runs (171 atoms): 1,173 to 1,382 s each on 16 vCPUs (Intel Xeon)."]}